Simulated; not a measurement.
{"formula": "Rb2CeAc2O6", "space_group": "C2/m", "property": "spin–orbit splittings at the band edges", "method": {"name": "r²SCAN with spin–orbit coupling", "program": "dft", "known_error": "In our tests on 11 semiconductors with no atom heavier than tellurium, r²SCAN's split-off energies were typically 5% under the measured ones (in Carrier and Wei, arXiv:cond-mat/0403409), while its gaps are usually too narrow, and its spin splittings have had only one test against measurement (Sakano et al., arXiv:1205.3005)."}, "notes": ["The bands, and so the gap, were made self-consistent with spin–orbit coupling, with no atom moved.", "The crystal has an inversion, which with time reversal keeps every level twofold, so no band's spins are split.", "Coordinates of k are in the reciprocal axes of the conventional cell.", "The remaining notes are on the crystal's structure and ground state.", "The gap in r²SCAN is typically 20 to 30% too narrow, by our tests.", "With spin–orbit coupling a gap in r²SCAN is usually too narrow, so it needn't be nearer the real one than the gap without."], "structure": {"cell": {"a": 6.566, "b": 11.241, "c": 6.908, "beta": 106.5}, "sites": [["Rb", "4g", 0, 0.1617, 0], ["Ce", "2c", 0, 0, 0.5], ["Ac", "4h", 0, 0.3355, 0.5], ["O", "4i", 0.2406, 0, 0.3271], ["O", "8j", 0.2011, 0.1592, 0.6668]], "relaxed_in": "r²SCAN", "starting_structure": "a calculated one from the Alexandria database"}, "values": {"r²SCAN_gap_without_the_coupling_eV": 2.57, "r²SCAN_gap_with_the_coupling_eV": 2.32, "valence_top_at": "zone-boundary point k = (0, 1, 0)", "conduction_bottom_at": "zone-boundary point k = (0.5, 0.5, −0.5)", "valence_spin_splitting_meV": 0, "valence_spin_splitting_coefficient_α_eV_Å": 0, "conduction_spin_splitting_meV": 0, "conduction_spin_splitting_coefficient_α_eV_Å": 0}, "ground_state": {"method": "r²SCAN", "program": "dft", "energy_above_hull_meV_per_atom": 67, "magnetic_order": "none"}, "notes_on_the_results": {"notes": ["Without the coupling, the conduction edge at the zone-boundary point k = (0.5, 0.5, −0.5) has three levels within 270 meV. With it, the second pair of levels there lies 260 meV higher than the first, and the third 360 meV higher. The closest fit to one threefold level has a split-off energy of 205 meV. That doesn't count as a value, since they may be unrelated f levels of Ac or Ce.", "Without the coupling, the valence edge isn't a threefold level that lies clear of the other bands, so it gets no split-off energy."]}, "run_times": {"this_property": ["r²SCAN+SOC single point with band energies (11 atoms, 36 k-points, with a search for the band edges over many further k-points): 3.0 min on 16 vCPUs (Intel Xeon)."]}}